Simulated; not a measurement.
{"material": "Pt₅Ga₃ on Si(111)", "family": "metallic compounds on silicon and germanium", "design": {"semiconductor": "Si", "face": "(111)", "contact": "Pt5Ga3"}, "name": "Pt₅Ga₃ on Si(111)", "semiconductor": "Si", "semiconductor_face": "(111)", "contact": "Pt5Ga3", "contact_structure": "relaxed from COD 1523253", "contact_space_group": "Cmmm", "spin": "none, so any magnetic order is left out", "terminating_element": null, "segregated_element": null, "method": "Periodic cells of alternating semiconductor and contact, each with two interfaces and its own orientation of the contact, which takes the strain. The learned potential PET-MAD chose each cell's endings and arrangement. Our DFT code then relaxed all but the semiconductor's middle in r²SCAN (PAW, 480 eV). A barrier joins r²SCAN's Fermi level to the bulk's HSE06 band edges through the electrostatic potential in that middle, with spin–orbit coupling in the valence edge. It and the interface energy are means of the cell's two interfaces. The interface energy is against the bulk semiconductor and the strained contact, whose strain energy is the learned potential's, at the chemical potentials given, which are in the middle of any range that is left free, and against the pure element for any added atoms. That with no reservoir has each cell at the potentials that favour it least, of those that the two crystals allow. A relaxation has settled once its forces are under 0.12 eV/Å and the next step promises under 0.03 eV, or once they are under 0.35 eV/Å and two steps have gained under 0.03 eV.", "check_against_measurements": {"summary": "This method failed its comparison with measurements on such contacts. Against published barriers of 12 compound contacts on Si and Ge, half of them sputtered nitrides and most with one reading, it was 0.30 eV off (root mean square). The difference between two contacts was 0.36 eV off, which is worse than the 0.26 eV of predicting none, and had the right sign in only 7 of 18 pairs that differ by 0.2 eV or more. Three of the nitrides, including the worst miss, had an amorphous layer at the interface, which the calculation lacks, but it fails without them too. SiGe and interface energies are unchecked. So these values are this method's, and aren't known to be a real contact's.", "properties": {}}, "notes": ["every interface is clean and at 0 K; the search lets the outer 3 to 4 Å of each crystal mix, which for a reactive metal can take up most or all of the contact, as that may be only 11 Å thick", "the search is short and can miss the lowest arrangement, and the barriers have no image lowering or band bending", "the k-mesh is shifted to leave out the zone's centre, so states at a band's very edge aren't sampled; a negative barrier means that the Fermi level lies in the band, and its size is rough", "VASP supplied the band edges' small steps from the k-mesh to the true extrema, and the spin–orbit shift"], "caution": "Some of these results are doubtful; see the notes after them.", "electron_barrier_eV": 0.79, "hole_barrier_eV": 0.33, "hse06_band_gap_eV": 1.12, "interface_energy_J_per_m2": -0.45, "interface_energy_with_no_reservoir_J_per_m2": -0.03, "values_are": "means over the cells", "cells_without_a_result": 0, "barrier_standard_error_eV": 0.07, "barrier_standard_error_is": "from the 0.14 eV by which such a contact's cells usually scatter", "chemical_potentials_against_the_elements_eV": {"Si": 0.0, "Pt": -0.47, "Ga": -0.78}, "cells": [{"contact_face": "(110)", "contact_strains_percent": [6.4, -3.0], "area_angstrom2": 89.7, "formula": "Ga36Pt70Si118", "electron_barrier_eV": 0.84, "hole_barrier_eV": 0.28, "interface_energy_J_per_m2": -0.56, "rough_electron_barriers_at_the_semiconductors_upper_and_lower_faces_from_the_field_in_its_middle_eV": [0.75, 0.92], "k_mesh": [4, 2, 1], "largest_force_eV_per_angstrom": 0.111, "relaxation_settled": true, "thickest_mixed_layer_angstrom": 3.6, "contact_atoms": 106, "contact_atoms_over_3.6_angstrom_from_the_semiconductors": 59, "structure_from_the_learned_potential": {"lattice_angstrom": [[0.0, 6.662, 0.0], [-13.463, -3.331, 0.0], [2.612, 1.498, 44.207]], "species": ["Ga", "Ga", "Ga", "Ga", "Pt", "Pt", "Pt", "Pt", "Pt", "Ga", "Ga", "Ga", "Ga", "Si", "Si", "Si", "Pt", "Pt", "Si", "Pt", "Pt", "Pt", "Pt", "Si", "Pt", "Pt", "Pt", "Si", "Si", "Si", "Si", "Si", "Pt", "Pt", "Pt", "Si", "Si", "Si", "Si", "Si", "Si", "Si", "Si", "Si", "Si", "Si", "Si", "Si", "Si", "Si", "Si", "Si", "Si", "Si", "Si", "Si", "Si", "Si", "Si", "Si", "Si", "Si", "Si", "Si", "Si", "Si", "Si", "Si", "Si", "Si", "Si", "Si", "Si", "Si", "Si", "Si", "Si", "Si", "Si", "Si", "Si", "Si", "Si", "Si", "Si", "Si", "Si", "Si", "Si", "Si", "Si", "Si", "Si", "Si", "Si", "Si", "Si", "Si", "Si", "Si", "Si", "Si", "Si", "Si", "Si", "Si", "Si", "Si", "Si", "Si", "Si", "Si", "Si", "Si", "Si", "Si", "Si", "Si", "Si", "Si", "Si", "Si", "Si", "Si", "Si", "Si", "Si", "Si", "Si", "Si", "Si", "Si", "Si", "Si", "Pt", "Pt", "Si", "Pt", "Si", "Si", "Si", "Si", "Pt", "Si", "Pt", "Pt", "Pt", "Si", "Pt", "Si", "Pt", "Pt", "Pt", "Si", "Pt", "Ga", "Ga", "Ga", "Ga", "Pt", "Pt", "Pt", "Pt", "Pt", "Ga", "Ga", "Ga", "Ga", "Pt", "Pt", "Pt", "Pt", "Ga", "Ga", "Ga", "Ga", "Pt", "Pt", "Pt", "Pt", "Pt", "Pt", "Pt", "Pt", "Ga", "Ga", "Ga", "Ga", "Pt", "Pt", "Pt", "Pt", "Pt", "Pt", "Pt", "Pt", "Ga", "Ga", "Ga", "Ga", "Pt", "Pt", "Pt", "Pt", "Ga", "Ga", "Ga", "Ga", "Pt", "Pt", "Pt", "Pt", "Pt", "Pt", "Pt", "Pt", "Ga", "Ga", "Ga", "Ga", "Pt", "Pt", "Pt", "Pt"], "cartesian_positions_angstrom": [[-4.334, 1.68, -16.523], [-7.678, -0.829, -16.291], [-0.78, 4.229, -15.936], [-10.778, 2.957, -16.17], [-12.341, -1.695, -16.031], [-2.776, -0.368, -15.994], [-8.673, 1.415, -15.752], [-6.235, 3.331, -15.664], [-3.306, 3.567, -15.208], [-1.477, 1.55, -14.873], [-5.168, -1.143, -15.076], [-11.402, 0.413, -14.933], [-8.186, 3.538, -14.188], [-12.327, -2.668, -13.838], [-2.072, 5.443, -13.841], [-5.013, 2.44, -13.785], [-10.093, -1.5, -13.792], [-13.249, 1.593, -13.59], [-8.644, 0.506, -13.592], [-10.416, 2.27, -13.508], [-4.012, 0.192, -13.35], [-0.948, 0.794, -12.577], [-3.454, 3.955, -12.409], [-1.069, 3.185, -12.303], [-6.536, 1.103, -12.275], [-7.745, -1.356, -12.109], [-12.206, -0.722, -12.037], [-12.025, 1.757, -11.546], [-5.244, -1.004, -11.575], [-7.799, 2.976, -11.494], [-10.126, -1.956, -11.433], [-4.113, 1.828, -11.325], [-5.681, 3.478, -10.765], [-9.88, 2.449, -10.64], [-3.114, -0.174, -10.647], [-0.456, 6.24, -10.534], [-8.344, 0.377, -10.492], [-1.93, 4.31, -10.404], [-10.83, 0.09, -10.258], [-5.776, 3.365, -8.428], [-9.636, 3.238, -8.368], [-3.779, -0.012, -8.381], [-0.019, 0.025, -8.257], [-1.957, 3.388, -8.233], [-7.699, 0.014, -8.238], [-11.501, -0.025, -8.066], [-5.724, 1.145, -7.545], [-7.708, 4.407, -7.529], [-1.933, 1.135, -7.478], [-11.517, -2.283, -7.47], [-3.896, 4.47, -7.456], [-0.011, 4.465, -7.449], [-9.582, 1.115, -7.372], [-7.693, 4.442, -5.104], [-3.846, 4.442, -5.104], [-5.77, 1.11, -5.104], [0.0, 4.442, -5.104], [-1.923, 1.11, -5.104], [-9.616, 1.11, -5.104], [-11.539, -2.221, -5.104], [-5.77, -1.11, -4.318], [-1.923, 5.552, -4.318], [-3.846, 2.221, -4.318], [-11.539, 2.221, -4.318], [0.0, 2.221, -4.318], [-7.693, 2.221, -4.318], [-9.616, -1.11, -4.318], [-5.77, -1.11, -1.963], [-1.923, 5.552, -1.963], [-3.846, 2.221, -1.963], [-11.539, 2.221, -1.963], [0.0, 2.221, -1.963], [-7.693, 2.221, -1.963], [-9.616, -1.11, -1.963], [-3.846, 0.0, -1.178], [0.0, 6.662, -1.178], [-1.923, 3.331, -1.178], [-9.616, 3.331, -1.178], [-11.539, 0.0, -1.178], [-5.77, 3.331, -1.178], [-7.693, 0.0, -1.178], [-3.846, 0.0, 1.178], [0.0, 6.662, 1.178], [-1.923, 3.331, 1.178], [-9.616, 3.331, 1.178], [-11.539, 0.0, 1.178], [-5.77, 3.331, 1.178], [-7.693, 0.0, 1.178], [-1.923, 1.11, 1.963], [-11.539, -2.221, 1.963], [0.0, 4.442, 1.963], [-7.693, 4.442, 1.963], [-9.616, 1.11, 1.963], [-3.846, 4.442, 1.963], [-5.77, 1.11, 1.963], [-1.923, 1.11, 4.318], [-11.539, -2.221, 4.318], [0.0, 4.442, 4.318], [-7.693, 4.442, 4.318], [-9.616, 1.11, 4.318], [-3.846, 4.442, 4.318], [-5.77, 1.11, 4.318], [0.0, 2.221, 5.104], [-9.616, -1.11, 5.104], [-11.539, 2.221, 5.104], [-5.77, -1.11, 5.104], [-7.693, 2.221, 5.104], [-1.923, 5.552, 5.104], [-3.846, 2.221, 5.104], [-11.517, 2.225, 7.452], [-13.46, -1.091, 7.45], [-5.792, -1.133, 7.461], [-7.712, 2.212, 7.47], [-1.916, 5.547, 7.458], [-3.862, 2.196, 7.465], [-9.624, -1.107, 7.485], [-13.438, -3.318, 8.19], [-5.788, 3.309, 8.25], [-1.937, 3.326, 8.229], [-11.554, 0.021, 8.279], [-3.86, -0.047, 8.245], [-9.618, 3.337, 8.302], [-7.692, -0.008, 8.284], [-13.423, 3.312, 10.528], [-5.897, 3.267, 10.598], [-1.91, 3.341, 10.572], [-3.912, 0.286, 10.572], [-11.634, 0.038, 10.653], [-9.582, 3.356, 10.685], [-7.693, -0.045, 10.655], [-9.66, 1.094, 11.434], [-1.848, 1.118, 11.303], [-11.533, -2.173, 11.447], [-0.094, 4.506, 11.492], [-7.692, 4.405, 11.732], [-5.848, 1.108, 11.663], [-3.901, 3.918, 11.668], [-3.885, -0.663, 12.817], [-7.578, 2.279, 12.954], [-6.205, -0.915, 13.006], [-8.742, -1.308, 13.63], [-12.941, -2.837, 13.497], [-0.478, 4.968, 13.794], [-3.668, 2.506, 13.606], [-9.481, 0.984, 13.825], [-1.773, 0.958, 13.671], [-11.097, -1.482, 13.885], [-11.915, 0.621, 14.259], [-5.724, 1.608, 14.493], [-1.228, 2.874, 14.971], [-3.068, 4.429, 14.956], [-11.47, 2.769, 15.104], [-6.989, -0.903, 15.288], [-4.612, -0.364, 15.226], [-9.184, 4.09, 15.603], [-5.353, 3.741, 15.75], [-7.927, 1.877, 15.812], [-1.482, -0.274, 15.917], [-11.529, -1.235, 16.403], [-12.977, 0.83, 16.492], [-10.064, 1.276, 17.005], [-0.713, 1.769, 17.165], [-3.654, -0.557, 17.377], [-7.15, 3.859, 17.499], [-5.237, 1.392, 17.169], [-2.269, 3.807, 17.337], [-8.904, -0.925, 17.484], [-12.199, 3.063, 17.517], [-7.466, 0.989, 18.233], [-4.501, 3.427, 18.424], [-10.879, -1.869, 18.809], [-1.056, 5.832, 18.437], [-5.935, -1.036, 18.879], [-2.742, 1.327, 18.884], [-9.254, 2.892, 18.834], [-12.795, 0.415, 18.97], [-7.078, 3.198, 20.201], [-3.578, -0.885, 20.137], [-10.35, 0.732, 19.774], [-0.182, 1.611, 19.936], [-8.375, -1.122, 20.033], [-5.32, 1.195, 20.095], [-12.217, 2.661, 20.07], [-2.039, 3.58, 19.965], [-8.053, 1.106, 21.169], [-4.574, 3.564, 21.099], [-11.441, -1.345, 21.237], [-1.217, 6.128, 21.134], [-6.136, -1.134, 21.668], [-2.967, 1.475, 21.638], [-9.785, 3.161, 21.431], [-13.164, 0.609, 21.694], [-7.101, 3.143, 22.946], [-3.636, 5.676, 22.927], [-10.342, 0.599, 22.608], [-0.302, 1.433, 22.75], [-8.661, -1.49, 22.557], [-5.374, 1.113, 22.646], [-12.056, 2.679, 22.672], [-2.051, 3.628, 22.615], [-7.652, 0.529, 23.746], [-4.31, 3.099, 23.868], [-10.936, -1.98, 23.717], [-0.912, 5.605, 23.845], [-5.927, -1.615, 24.3], [-2.506, 0.958, 24.203], [-9.328, 2.502, 24.238], [-12.57, 0.08, 24.238], [-6.851, 2.59, 25.739], [-3.257, 5.234, 25.711], [-10.147, 0.197, 25.408], [0.205, 1.218, 25.507], [-8.395, -1.894, 25.139], [-5.048, 0.635, 25.158], [-11.798, 2.349, 25.201], [-1.588, 3.192, 25.099], [-7.824, 0.432, 26.479], [-4.428, 3.139, 26.512], [-11.031, -1.879, 26.67], [-0.88, 5.767, 26.479], [-6.072, -1.357, 26.895], [-2.794, 1.174, 26.746], [-9.544, 2.685, 26.896], [-12.675, 0.383, 26.968]]}, "structure_relaxed_in_r2scan": {"lattice_angstrom": [[0.0, 6.662, 0.0], [-13.463, -3.331, 0.0], [2.165, 1.381, 44.243]], "species": ["Ga", "Ga", "Ga", "Ga", "Pt", "Pt", "Pt", "Pt", "Pt", "Ga", "Ga", "Ga", "Ga", "Si", "Si", "Si", "Pt", "Pt", "Si", "Pt", "Pt", "Pt", "Pt", "Si", "Pt", "Pt", "Pt", "Si", "Si", "Si", "Si", "Si", "Pt", "Pt", "Pt", "Si", "Si", "Si", "Si", "Si", "Si", "Si", "Si", "Si", "Si", "Si", "Si", "Si", "Si", "Si", "Si", "Si", "Si", "Si", "Si", "Si", "Si", "Si", "Si", "Si", "Si", "Si", "Si", "Si", "Si", "Si", "Si", "Si", "Si", "Si", "Si", "Si", "Si", "Si", "Si", "Si", "Si", "Si", "Si", "Si", "Si", "Si", "Si", "Si", "Si", "Si", "Si", "Si", "Si", "Si", "Si", "Si", "Si", "Si", "Si", "Si", "Si", "Si", "Si", "Si", "Si", "Si", "Si", "Si", "Si", "Si", "Si", "Si", "Si", "Si", "Si", "Si", "Si", "Si", "Si", "Si", "Si", "Si", "Si", "Si", "Si", "Si", "Si", "Si", "Si", "Si", "Si", "Si", "Si", "Si", "Si", "Si", "Si", "Si", "Pt", "Pt", "Si", "Pt", "Si", "Si", "Si", "Si", "Pt", "Si", "Pt", "Pt", "Pt", "Si", "Pt", "Si", "Pt", "Pt", "Pt", "Si", "Pt", "Ga", "Ga", "Ga", "Ga", "Pt", "Pt", "Pt", "Pt", "Pt", "Ga", "Ga", "Ga", "Ga", "Pt", "Pt", "Pt", "Pt", "Ga", "Ga", "Ga", "Ga", "Pt", "Pt", "Pt", "Pt", "Pt", "Pt", "Pt", "Pt", "Ga", "Ga", "Ga", "Ga", "Pt", "Pt", "Pt", "Pt", "Pt", "Pt", "Pt", "Pt", "Ga", "Ga", "Ga", "Ga", "Pt", "Pt", "Pt", "Pt", "Ga", "Ga", "Ga", "Ga", "Pt", "Pt", "Pt", "Pt", "Pt", "Pt", "Pt", "Pt", "Ga", "Ga", "Ga", "Ga", "Pt", "Pt", "Pt", "Pt"], "cartesian_positions_angstrom": [[-4.128, 1.883, -16.705], [-7.431, -0.614, -16.349], [-0.588, 4.353, -15.994], [-10.439, 3.085, -16.106], [-12.024, -1.583, -15.997], [-2.691, -0.276, -16.046], [-8.377, 1.611, -15.665], [-6.033, 3.472, -15.747], [-3.206, 3.73, -15.273], [-1.745, 1.688, -14.703], [-5.061, -0.946, -15.208], [-11.199, 0.546, -14.943], [-7.938, 3.698, -14.15], [-12.26, -2.613, -13.882], [-1.953, 5.421, -13.921], [-4.818, 2.541, -13.891], [-10.022, -1.473, -13.775], [-13.132, 1.686, -13.624], [-8.606, 0.541, -13.607], [-10.301, 2.344, -13.458], [-3.778, 0.283, -13.46], [-0.842, 0.887, -12.576], [-3.409, 4.031, -12.437], [-0.986, 3.267, -12.283], [-6.36, 1.239, -12.629], [-7.668, -1.262, -12.121], [-12.149, -0.695, -11.991], [-11.892, 1.755, -11.57], [-5.227, -0.909, -11.827], [-7.622, 2.942, -11.483], [-10.007, -1.929, -11.385], [-4.175, 1.925, -11.387], [-5.6, 3.648, -10.682], [-9.751, 2.438, -10.658], [-3.255, -0.11, -10.687], [-0.363, 6.258, -10.585], [-8.454, 0.191, -10.384], [-1.919, 4.412, -10.404], [-10.84, 0.092, -10.182], [-5.796, 3.354, -8.356], [-9.627, 3.236, -8.358], [-3.807, -0.003, -8.386], [-0.018, 0.034, -8.279], [-1.972, 3.398, -8.26], [-7.727, -0.016, -8.168], [-11.547, -0.014, -8.015], [-5.74, 1.124, -7.538], [-7.728, 4.383, -7.5], [-1.946, 1.139, -7.503], [-11.514, -2.291, -7.481], [-3.895, 4.478, -7.459], [-0.047, 4.484, -7.444], [-9.608, 1.119, -7.365], [-7.693, 4.442, -5.104], [-3.846, 4.442, -5.104], [-5.77, 1.11, -5.104], [0.0, 4.442, -5.104], [-1.923, 1.11, -5.104], [-9.616, 1.11, -5.104], [-11.539, -2.221, -5.104], [-5.77, -1.11, -4.318], [-1.923, 5.552, -4.318], [-3.846, 2.221, -4.318], [-11.539, 2.221, -4.318], [0.0, 2.221, -4.318], [-7.693, 2.221, -4.318], [-9.616, -1.11, -4.318], [-5.77, -1.11, -1.963], [-1.923, 5.552, -1.963], [-3.846, 2.221, -1.963], [-11.539, 2.221, -1.963], [0.0, 2.221, -1.963], [-7.693, 2.221, -1.963], [-9.616, -1.11, -1.963], [-3.846, 0.0, -1.178], [0.0, 6.662, -1.178], [-1.923, 3.331, -1.178], [-9.616, 3.331, -1.178], [-11.539, 0.0, -1.178], [-5.77, 3.331, -1.178], [-7.693, 0.0, -1.178], [-3.846, 0.0, 1.178], [0.0, 6.662, 1.178], [-1.923, 3.331, 1.178], [-9.616, 3.331, 1.178], [-11.539, 0.0, 1.178], [-5.77, 3.331, 1.178], [-7.693, 0.0, 1.178], [-1.923, 1.11, 1.963], [-11.539, -2.221, 1.963], [0.0, 4.442, 1.963], [-7.693, 4.442, 1.963], [-9.616, 1.11, 1.963], [-3.846, 4.442, 1.963], [-5.77, 1.11, 1.963], [-1.923, 1.11, 4.318], [-11.539, -2.221, 4.318], [0.0, 4.442, 4.318], [-7.693, 4.442, 4.318], [-9.616, 1.11, 4.318], [-3.846, 4.442, 4.318], [-5.77, 1.11, 4.318], [0.0, 2.221, 5.104], [-9.616, -1.11, 5.104], [-11.539, 2.221, 5.104], [-5.77, -1.11, 5.104], [-7.693, 2.221, 5.104], [-1.923, 5.552, 5.104], [-3.846, 2.221, 5.104], [-11.495, 2.232, 7.452], [-13.445, -1.088, 7.452], [-5.786, -1.135, 7.458], [-7.695, 2.215, 7.464], [-1.899, 5.542, 7.461], [-3.849, 2.202, 7.467], [-9.607, -1.105, 7.476], [-13.422, -3.319, 8.181], [-5.775, 3.308, 8.251], [-1.924, 3.317, 8.238], [-11.528, 0.024, 8.262], [-3.852, -0.052, 8.223], [-9.59, 3.346, 8.29], [-7.678, -0.003, 8.272], [-13.384, 3.296, 10.51], [-5.885, 3.293, 10.591], [-1.868, 3.315, 10.587], [-3.886, 0.332, 10.522], [-11.571, 0.027, 10.625], [-9.53, 3.394, 10.661], [-7.672, -0.006, 10.631], [-9.609, 1.144, 11.371], [-1.822, 1.09, 11.305], [-11.495, -2.187, 11.404], [-0.023, 4.477, 11.444], [-7.635, 4.47, 11.766], [-5.807, 1.13, 11.669], [-3.87, 3.903, 11.681], [-3.83, -0.656, 12.765], [-7.545, 2.34, 12.977], [-6.128, -0.901, 13.062], [-8.731, -1.195, 13.643], [-12.89, -2.978, 13.496], [-0.396, 4.873, 13.74], [-3.645, 2.495, 13.619], [-9.463, 1.075, 13.782], [-1.728, 0.96, 13.692], [-11.1, -1.57, 13.811], [-11.843, 0.557, 14.254], [-5.672, 1.501, 14.497], [-1.155, 2.822, 15.044], [-2.928, 4.453, 14.881], [-11.375, 2.705, 15.149], [-6.852, -1.027, 15.327], [-4.523, -0.434, 15.283], [-9.029, 3.967, 15.448], [-5.159, 3.628, 15.783], [-7.893, 1.663, 15.865], [-1.383, -0.316, 15.903], [-11.528, -1.393, 16.265], [-12.895, 0.728, 16.482], [-10.032, 1.204, 17.134], [-0.703, 1.716, 17.196], [-3.523, -0.51, 17.399], [-7.084, 3.741, 17.479], [-5.248, 1.321, 17.243], [-2.183, 3.834, 17.303], [-8.805, -1.053, 17.379], [-12.044, 2.963, 17.552], [-7.485, 0.878, 18.328], [-4.393, 3.4, 18.373], [-10.901, -1.755, 18.644], [-0.899, 5.814, 18.438], [-6.017, -1.154, 18.981], [-2.696, 1.345, 18.925], [-9.272, 2.966, 18.86], [-12.739, 0.487, 19.014], [-7.132, 3.179, 20.246], [-3.672, -0.919, 20.125], [-10.319, 0.819, 19.871], [-0.147, 1.684, 19.962], [-8.597, -1.25, 20.148], [-5.348, 1.181, 20.102], [-12.102, 2.802, 20.18], [-1.993, 3.652, 19.975], [-8.047, 1.031, 21.174], [-4.654, 3.563, 21.076], [-11.352, -1.396, 21.194], [-1.216, 6.166, 21.067], [-6.28, -1.107, 21.682], [-2.983, 1.453, 21.558], [-9.726, 3.09, 21.683], [-13.12, 0.628, 21.66], [-7.087, 3.188, 23.0], [-3.737, 5.707, 22.884], [-10.44, 0.529, 22.671], [-0.365, 1.511, 22.775], [-8.701, -1.474, 22.698], [-5.419, 1.097, 22.638], [-12.107, 2.697, 22.746], [-2.058, 3.642, 22.532], [-7.749, 0.612, 23.767], [-4.288, 3.091, 23.737], [-11.027, -1.985, 23.825], [-1.005, 5.656, 23.717], [-5.943, -1.615, 24.336], [-2.587, 0.984, 24.152], [-9.377, 2.569, 24.324], [-12.629, 0.083, 24.271], [-7.097, 2.654, 25.818], [-3.445, 5.273, 25.644], [-10.282, 0.34, 25.473], [0.04, 1.275, 25.566], [-8.529, -1.74, 25.236], [-5.242, 0.744, 25.134], [-12.024, 2.375, 25.283], [-1.652, 3.306, 25.031], [-7.958, 0.479, 26.572], [-4.658, 3.169, 26.453], [-11.174, -1.794, 26.702], [-1.012, 5.728, 26.379], [-6.208, -1.312, 26.897], [-3.003, 1.238, 26.631], [-9.772, 2.796, 26.964], [-12.749, 0.302, 27.142]]}}, {"contact_face": "(111)", "contact_strains_percent": [6.3, -2.5], "area_angstrom2": 76.9, "formula": "Ga24Pt50Si96", "electron_barrier_eV": 0.75, "hole_barrier_eV": 0.37, "interface_energy_J_per_m2": -0.45, "rough_electron_barriers_at_the_semiconductors_upper_and_lower_faces_from_the_field_in_its_middle_eV": [0.82, 0.68], "k_mesh": [4, 2, 1], "largest_force_eV_per_angstrom": 0.117, "relaxation_settled": true, "thickest_mixed_layer_angstrom": 4.7, "contact_atoms": 74, "contact_atoms_over_3.6_angstrom_from_the_semiconductors": 32, "structure_from_the_learned_potential": {"lattice_angstrom": [[0.0, 6.662, 0.0], [-11.539, 0.0, 0.0], [5.01, -2.871, 39.547]], "species": ["Pt", "Pt", "Pt", "Pt", "Pt", "Pt", "Ga", "Ga", "Ga", "Ga", "Ga", "Si", "Si", "Ga", "Pt", "Pt", "Si", "Pt", "Si", "Pt", "Pt", "Si", "Pt", "Pt", "Si", "Si", "Si", "Si", "Pt", "Pt", "Si", "Pt", "Si", "Si", "Si", "Si", "Si", "Si", "Si", "Si", "Si", "Si", "Si", "Si", "Si", "Si", "Si", "Si", "Si", "Si", "Si", "Si", "Si", "Si", "Si", "Si", "Si", "Si", "Si", "Si", "Si", "Si", "Si", "Si", "Si", "Si", "Si", "Si", "Si", "Si", "Si", "Si", "Si", "Si", "Si", "Si", "Si", "Si", "Si", "Si", "Si", "Si", "Si", "Si", "Si", "Si", "Si", "Si", "Si", "Si", "Si", "Si", "Si", "Si", "Si", "Si", "Si", "Si", "Si", "Si", "Si", "Si", "Si", "Si", "Si", "Si", "Si", "Pt", "Pt", "Si", "Si", "Si", "Si", "Pt", "Si", "Pt", "Si", "Pt", "Pt", "Si", "Si", "Si", "Pt", "Si", "Ga", "Pt", "Pt", "Pt", "Pt", "Ga", "Ga", "Pt", "Ga", "Si", "Ga", "Ga", "Pt", "Pt", "Pt", "Pt", "Pt", "Pt", "Pt", "Pt", "Ga", "Ga", "Pt", "Pt", "Ga", "Ga", "Ga", "Ga", "Pt", "Pt", "Pt", "Pt", "Pt", "Pt", "Pt", "Pt", "Ga", "Ga", "Pt", "Pt", "Ga", "Ga", "Ga", "Ga", "Pt", "Pt"], "cartesian_positions_angstrom": [[-8.525, 6.53, -16.219], [-2.86, 6.481, -16.333], [-11.402, 6.73, -16.262], [-5.657, 6.648, -16.042], [-6.138, 3.793, -15.738], [-0.147, 3.897, -15.322], [-3.625, 3.986, -15.587], [-9.108, 4.317, -15.219], [-1.534, 1.67, -15.297], [-9.929, 1.706, -15.003], [-7.123, 1.6, -14.74], [-4.096, 6.876, -14.199], [-6.628, 5.536, -14.113], [0.077, 6.102, -13.847], [-2.298, 5.172, -13.827], [-3.202, 2.308, -13.489], [-5.408, 3.191, -13.508], [-8.908, 6.129, -13.363], [-0.845, 3.205, -13.036], [-9.9, 3.299, -12.925], [-4.935, 5.298, -12.43], [-10.29, 1.112, -12.063], [-7.099, 2.299, -12.141], [-1.128, 0.856, -11.929], [-2.465, 5.427, -11.491], [-9.579, 5.084, -11.243], [-3.37, 2.364, -11.039], [-6.156, 0.294, -11.243], [-1.375, 3.553, -10.65], [-3.945, 0.229, -10.481], [-5.479, 3.471, -10.765], [-8.382, 0.329, -10.619], [-8.972, 2.787, -10.623], [-0.155, 5.87, -10.433], [-1.861, 3.343, -8.296], [-7.757, 6.669, -8.363], [-3.864, 0.077, -8.18], [-9.56, 3.268, -8.308], [-5.74, 3.396, -8.345], [-0.04, 6.604, -8.197], [-3.805, 4.466, -7.482], [-5.834, 1.154, -7.49], [-1.924, 1.137, -7.439], [-7.67, 4.459, -7.502], [-11.488, 4.394, -7.444], [-9.639, 1.075, -7.46], [-5.77, 1.11, -5.104], [-7.693, 4.442, -5.104], [-1.923, 1.11, -5.104], [-3.846, 4.442, -5.104], [-9.616, 1.11, -5.104], [0.0, 4.442, -5.104], [-3.846, 2.221, -4.318], [-5.77, 5.552, -4.318], [0.0, 2.221, -4.318], [-1.923, 5.552, -4.318], [-7.693, 2.221, -4.318], [-9.616, 5.552, -4.318], [-3.846, 2.221, -1.963], [-5.77, 5.552, -1.963], [0.0, 2.221, -1.963], [-1.923, 5.552, -1.963], [-7.693, 2.221, -1.963], [-9.616, 5.552, -1.963], [-1.923, 3.331, -1.178], [-3.846, 6.662, -1.178], [-9.616, 3.331, -1.178], [0.0, 6.662, -1.178], [-5.77, 3.331, -1.178], [-7.693, 6.662, -1.178], [-1.923, 3.331, 1.178], [-3.846, 6.662, 1.178], [-9.616, 3.331, 1.178], [0.0, 6.662, 1.178], [-5.77, 3.331, 1.178], [-7.693, 6.662, 1.178], [0.0, 4.442, 1.963], [-1.923, 1.11, 1.963], [-7.693, 4.442, 1.963], [-9.616, 1.11, 1.963], [-3.846, 4.442, 1.963], [-5.77, 1.11, 1.963], [0.0, 4.442, 4.318], [-1.923, 1.11, 4.318], [-7.693, 4.442, 4.318], [-9.616, 1.11, 4.318], [-3.846, 4.442, 4.318], [-5.77, 1.11, 4.318], [-9.616, 5.552, 5.104], [0.0, 2.221, 5.104], [-5.77, 5.552, 5.104], [-7.693, 2.221, 5.104], [-1.923, 5.552, 5.104], [-3.846, 2.221, 5.104], [-1.968, 5.559, 7.434], [-9.582, 5.56, 7.466], [-3.889, 2.25, 7.47], [-7.673, 2.236, 7.526], [-5.768, 5.575, 7.399], [-0.014, 2.209, 7.529], [-7.636, -0.004, 8.318], [-9.613, 3.343, 8.293], [-0.021, 6.593, 8.243], [-3.883, 0.029, 8.242], [-5.775, 3.422, 8.306], [-1.96, 3.357, 8.27], [-0.142, 5.615, 10.399], [-0.961, 3.277, 10.503], [-5.728, 4.174, 10.593], [-9.9, 3.682, 10.622], [-7.398, -0.773, 10.601], [-4.2, 6.435, 10.59], [-3.339, 3.717, 10.615], [-9.601, 5.932, 11.53], [-6.752, 2.444, 11.835], [-2.182, 5.656, 11.729], [-1.886, 1.365, 11.851], [-9.128, 2.043, 12.178], [-4.221, 1.914, 11.978], [-11.331, 2.71, 12.504], [-6.142, 4.743, 12.937], [-11.533, 6.152, 12.979], [-7.124, 0.275, 12.948], [-3.442, 4.038, 13.215], [-8.774, 5.21, 13.92], [-1.056, 4.197, 13.886], [-7.348, 3.062, 14.164], [-4.466, 6.154, 13.884], [-0.836, 1.423, 14.196], [-9.465, 1.601, 14.744], [-3.477, 1.715, 14.53], [-10.744, 6.087, 15.27], [-2.104, 6.158, 15.302], [-6.262, 0.603, 15.225], [-5.864, 4.154, 15.799], [-11.675, 3.673, 16.099], [-3.352, 3.987, 15.652], [-9.124, 4.061, 16.18], [-4.898, 1.801, 16.8], [-10.639, 1.555, 17.083], [-1.957, 1.854, 16.825], [-7.764, 1.801, 16.822], [-0.98, 5.99, 17.537], [-6.512, 6.055, 17.266], [-3.551, 6.533, 17.87], [-9.154, 6.256, 17.492], [-4.653, 4.257, 18.16], [-10.757, 3.949, 18.463], [-2.128, 3.976, 18.3], [-7.715, 3.982, 18.304], [-0.586, 1.704, 19.171], [-6.242, 1.542, 19.075], [-3.416, 2.063, 19.419], [-8.84, 2.083, 19.587], [-4.904, 6.281, 20.072], [-10.595, 6.412, 19.658], [-2.016, 6.375, 20.144], [-7.78, 6.104, 19.769], [-1.042, 3.826, 20.646], [-6.311, 3.727, 20.399], [-3.746, 4.213, 20.91], [-9.711, 4.209, 20.787], [-5.099, 1.724, 21.85], [-10.933, 1.808, 21.568], [-2.262, 1.869, 21.715], [-7.764, 2.061, 21.923], [-0.229, 5.882, 22.032], [-6.453, 6.068, 22.024], [-3.381, 6.365, 22.627], [-9.084, 6.435, 22.158]]}, "structure_relaxed_in_r2scan": {"lattice_angstrom": [[0.0, 6.662, 0.0], [-11.539, 0.0, 0.0], [5.028, -2.89, 39.568]], "species": ["Pt", "Pt", "Pt", "Pt", "Pt", "Pt", "Ga", "Ga", "Ga", "Ga", "Ga", "Si", "Si", "Ga", "Pt", "Pt", "Si", "Pt", "Si", "Pt", "Pt", "Si", "Pt", "Pt", "Si", "Si", "Si", "Si", "Pt", "Pt", "Si", "Pt", "Si", "Si", "Si", "Si", "Si", "Si", "Si", "Si", "Si", "Si", "Si", "Si", "Si", "Si", "Si", "Si", "Si", "Si", "Si", "Si", "Si", "Si", "Si", "Si", "Si", "Si", "Si", "Si", "Si", "Si", "Si", "Si", "Si", "Si", "Si", "Si", "Si", "Si", "Si", "Si", "Si", "Si", "Si", "Si", "Si", "Si", "Si", "Si", "Si", "Si", "Si", "Si", "Si", "Si", "Si", "Si", "Si", "Si", "Si", "Si", "Si", "Si", "Si", "Si", "Si", "Si", "Si", "Si", "Si", "Si", "Si", "Si", "Si", "Si", "Si", "Pt", "Pt", "Si", "Si", "Si", "Si", "Pt", "Si", "Pt", "Si", "Pt", "Pt", "Si", "Si", "Si", "Pt", "Si", "Ga", "Pt", "Pt", "Pt", "Pt", "Ga", "Ga", "Pt", "Ga", "Si", "Ga", "Ga", "Pt", "Pt", "Pt", "Pt", "Pt", "Pt", "Pt", "Pt", "Ga", "Ga", "Pt", "Pt", "Ga", "Ga", "Ga", "Ga", "Pt", "Pt", "Pt", "Pt", "Pt", "Pt", "Pt", "Pt", "Ga", "Ga", "Pt", "Pt", "Ga", "Ga", "Ga", "Ga", "Pt", "Pt"], "cartesian_positions_angstrom": [[-8.588, 6.581, -16.222], [-2.937, 6.477, -16.353], [-11.471, 6.787, -16.296], [-5.724, 6.697, -15.98], [-6.11, 3.789, -15.716], [-0.164, 3.934, -15.279], [-3.61, 3.992, -15.636], [-9.165, 4.356, -15.238], [-1.623, 1.726, -15.362], [-10.027, 1.78, -15.06], [-7.207, 1.65, -14.77], [-4.084, 6.862, -14.214], [-6.647, 5.531, -14.103], [0.05, 6.181, -13.89], [-2.3, 5.167, -13.869], [-3.191, 2.277, -13.416], [-5.374, 3.161, -13.544], [-8.904, 6.043, -13.342], [-0.831, 3.219, -13.034], [-9.883, 3.224, -12.87], [-4.93, 5.28, -12.408], [-10.29, 1.039, -12.086], [-7.058, 2.323, -12.096], [-1.155, 0.873, -11.941], [-2.422, 5.427, -11.551], [-9.613, 5.053, -11.22], [-3.312, 2.359, -10.912], [-6.165, 0.274, -11.25], [-1.352, 3.576, -10.649], [-3.915, 0.216, -10.471], [-5.441, 3.454, -10.715], [-8.382, 0.287, -10.603], [-8.974, 2.743, -10.604], [-0.185, 5.912, -10.418], [-1.862, 3.341, -8.288], [-7.734, 6.674, -8.328], [-3.861, 0.071, -8.152], [-9.537, 3.277, -8.292], [-5.726, 3.386, -8.32], [-0.03, 6.619, -8.185], [-3.796, 4.463, -7.481], [-5.819, 1.152, -7.482], [-1.921, 1.139, -7.444], [-7.654, 4.463, -7.498], [-11.48, 4.399, -7.454], [-9.624, 1.075, -7.454], [-5.77, 1.11, -5.104], [-7.693, 4.442, -5.104], [-1.923, 1.11, -5.104], [-3.846, 4.442, -5.104], [-9.616, 1.11, -5.104], [0.0, 4.442, -5.104], [-3.846, 2.221, -4.318], [-5.77, 5.552, -4.318], [0.0, 2.221, -4.318], [-1.923, 5.552, -4.318], [-7.693, 2.221, -4.318], [-9.616, 5.552, -4.318], [-3.846, 2.221, -1.963], [-5.77, 5.552, -1.963], [0.0, 2.221, -1.963], [-1.923, 5.552, -1.963], [-7.693, 2.221, -1.963], [-9.616, 5.552, -1.963], [-1.923, 3.331, -1.178], [-3.846, 6.662, -1.178], [-9.616, 3.331, -1.178], [0.0, 6.662, -1.178], [-5.77, 3.331, -1.178], [-7.693, 6.662, -1.178], [-1.923, 3.331, 1.178], [-3.846, 6.662, 1.178], [-9.616, 3.331, 1.178], [0.0, 6.662, 1.178], [-5.77, 3.331, 1.178], [-7.693, 6.662, 1.178], [0.0, 4.442, 1.963], [-1.923, 1.11, 1.963], [-7.693, 4.442, 1.963], [-9.616, 1.11, 1.963], [-3.846, 4.442, 1.963], [-5.77, 1.11, 1.963], [0.0, 4.442, 4.318], [-1.923, 1.11, 4.318], [-7.693, 4.442, 4.318], [-9.616, 1.11, 4.318], [-3.846, 4.442, 4.318], [-5.77, 1.11, 4.318], [-9.616, 5.552, 5.104], [0.0, 2.221, 5.104], [-5.77, 5.552, 5.104], [-7.693, 2.221, 5.104], [-1.923, 5.552, 5.104], [-3.846, 2.221, 5.104], [-1.958, 5.551, 7.435], [-9.585, 5.542, 7.467], [-3.891, 2.247, 7.467], [-7.663, 2.228, 7.526], [-5.767, 5.563, 7.402], [-0.009, 2.199, 7.522], [-7.643, -0.014, 8.312], [-9.606, 3.32, 8.277], [-0.01, 6.593, 8.239], [-3.874, 0.021, 8.219], [-5.767, 3.406, 8.287], [-1.96, 3.344, 8.23], [-0.138, 5.592, 10.396], [-0.924, 3.243, 10.465], [-5.721, 4.114, 10.613], [-9.829, 3.676, 10.611], [-7.357, -0.795, 10.594], [-4.171, 6.402, 10.548], [-3.314, 3.706, 10.589], [-9.587, 5.912, 11.504], [-6.781, 2.433, 11.857], [-2.178, 5.646, 11.707], [-1.871, 1.363, 11.822], [-9.138, 2.026, 12.201], [-4.18, 1.913, 11.977], [-11.328, 2.735, 12.484], [-6.173, 4.71, 12.925], [-11.505, 6.185, 12.983], [-7.12, 0.265, 12.948], [-3.36, 3.988, 13.21], [-8.734, 5.32, 14.042], [-1.019, 4.225, 13.874], [-7.387, 3.11, 14.181], [-4.455, 6.059, 13.828], [-0.858, 1.451, 14.172], [-9.506, 1.653, 14.763], [-3.536, 1.65, 14.546], [-10.793, 6.093, 15.288], [-2.112, 6.179, 15.272], [-6.258, 0.612, 15.209], [-5.824, 4.173, 15.776], [-11.709, 3.708, 16.127], [-3.302, 3.946, 15.621], [-9.165, 4.072, 16.209], [-4.935, 1.858, 16.775], [-10.622, 1.559, 17.105], [-1.913, 1.856, 16.812], [-7.773, 1.804, 16.813], [-1.036, 5.977, 17.544], [-6.456, 6.08, 17.256], [-3.555, 6.569, 17.891], [-9.102, 6.276, 17.453], [-4.616, 4.272, 18.169], [-10.806, 3.944, 18.49], [-2.124, 3.953, 18.353], [-7.682, 3.999, 18.264], [-0.606, 1.706, 19.182], [-6.216, 1.563, 19.082], [-3.436, 2.036, 19.395], [-8.799, 2.13, 19.585], [-4.887, 6.272, 20.106], [-10.56, 6.436, 19.571], [-1.991, 6.399, 20.182], [-7.77, 6.132, 19.737], [-1.067, 3.829, 20.706], [-6.361, 3.759, 20.397], [-3.784, 4.174, 20.918], [-9.738, 4.191, 20.786], [-5.132, 1.739, 21.865], [-10.95, 1.812, 21.558], [-2.272, 1.881, 21.745], [-7.793, 2.06, 21.951], [-0.212, 5.888, 22.017], [-6.516, 6.092, 22.008], [-3.374, 6.413, 22.649], [-9.141, 6.404, 22.102]]}}, {"contact_face": "(110)", "contact_strains_percent": [6.4, -3.0], "area_angstrom2": 89.7, "formula": "Ga23Pt51Si124", "electron_barrier_eV": 0.82, "hole_barrier_eV": 0.3, "interface_energy_J_per_m2": -0.49, "rough_electron_barriers_at_the_semiconductors_upper_and_lower_faces_from_the_field_in_its_middle_eV": [0.94, 0.71], "k_mesh": [4, 2, 1], "largest_force_eV_per_angstrom": 0.11, "relaxation_settled": true, "thickest_mixed_layer_angstrom": 2.4, "contact_atoms": 74, "contact_atoms_over_3.6_angstrom_from_the_semiconductors": 30, "structure_from_the_learned_potential": {"lattice_angstrom": [[0.0, 6.662, 0.0], [-13.463, -3.331, 0.0], [-0.523, -1.861, 40.417]], "species": ["Ga", "Ga", "Ga", "Ga", "Pt", "Pt", "Pt", "Pt", "Pt", "Ga", "Pt", "Pt", "Ga", "Ga", "Si", "Pt", "Pt", "Si", "Si", "Si", "Pt", "Pt", "Pt", "Pt", "Si", "Si", "Pt", "Pt", "Pt", "Pt", "Si", "Si", "Si", "Si", "Si", "Si", "Si", "Si", "Si", "Si", "Si", "Si", "Si", "Si", "Si", "Si", "Si", "Si", "Si", "Si", "Si", "Si", "Si", "Si", "Si", "Si", "Si", "Si", "Si", "Si", "Si", "Si", "Si", "Si", "Si", "Si", "Si", "Si", "Si", "Si", "Si", "Si", "Si", "Si", "Si", "Si", "Si", "Si", "Si", "Si", "Si", "Si", "Si", "Si", "Si", "Si", "Si", "Si", "Si", "Si", "Si", "Si", "Si", "Si", "Si", "Si", "Si", "Si", "Si", "Si", "Si", "Si", "Si", "Si", "Si", "Si", "Si", "Si", "Si", "Si", "Si", "Si", "Si", "Si", "Si", "Si", "Si", "Si", "Si", "Si", "Si", "Si", "Si", "Si", "Si", "Si", "Si", "Si", "Si", "Si", "Si", "Si", "Si", "Si", "Si", "Si", "Si", "Si", "Si", "Si", "Si", "Si", "Pt", "Pt", "Pt", "Si", "Pt", "Pt", "Pt", "Pt", "Pt", "Si", "Pt", "Si", "Si", "Si", "Pt", "Si", "Pt", "Ga", "Ga", "Ga", "Pt", "Ga", "Pt", "Pt", "Pt", "Pt", "Ga", "Pt", "Ga", "Ga", "Ga", "Pt", "Pt", "Pt", "Pt", "Pt", "Ga", "Ga", "Ga", "Ga", "Pt", "Pt", "Pt", "Pt", "Pt", "Pt", "Pt", "Pt", "Ga", "Ga", "Ga", "Ga", "Pt", "Pt", "Pt", "Pt"], "cartesian_positions_angstrom": [[-11.426, -2.689, -17.677], [-4.67, 2.463, -17.734], [-7.786, -0.272, -17.262], [-1.403, 4.527, -17.054], [-5.612, 4.921, -17.514], [-3.063, -0.18, -17.326], [-9.68, 2.257, -17.007], [-12.596, 1.867, -16.249], [-2.497, 2.422, -16.344], [-7.252, 3.238, -16.472], [-9.348, -2.035, -15.673], [-5.842, 0.869, -16.18], [-10.947, -0.004, -15.676], [-0.886, 0.555, -15.912], [-4.38, -0.923, -15.542], [-5.027, 3.446, -15.166], [-8.53, 0.601, -14.889], [-9.93, 2.537, -14.55], [-12.844, 0.735, -14.101], [-2.458, 3.644, -14.274], [-0.649, 2.029, -13.841], [-6.394, -0.798, -13.768], [-11.305, -0.95, -13.27], [-1.174, 5.631, -13.848], [-5.915, 1.503, -13.851], [-8.752, -1.332, -13.476], [-7.713, 3.1, -13.792], [-11.968, 2.915, -13.6], [-3.544, 1.642, -13.63], [-3.791, 5.477, -13.258], [-0.009, 2.176, -11.536], [-9.623, -1.118, -11.289], [-5.783, -1.125, -11.486], [-1.89, 5.524, -11.502], [-11.506, 2.352, -11.399], [-7.676, 2.355, -11.498], [-3.795, 2.191, -11.381], [-11.584, 0.074, -10.734], [-7.671, 0.102, -10.665], [-3.829, -0.033, -10.651], [-5.735, 3.342, -10.61], [-13.469, -3.31, -10.596], [-1.88, 3.333, -10.613], [-9.577, 3.339, -10.506], [-11.546, 0.008, -8.31], [-7.686, 0.029, -8.282], [-3.838, -0.029, -8.258], [-5.755, 3.332, -8.252], [-0.012, 6.669, -8.236], [-1.902, 3.332, -8.254], [-9.607, 3.329, -8.18], [-5.757, 1.108, -7.468], [-11.548, -2.204, -7.467], [-9.621, 1.096, -7.464], [-13.449, 1.112, -7.464], [-7.675, 4.462, -7.464], [-1.93, 1.112, -7.461], [-3.83, 4.427, -7.457], [-7.693, 4.442, -5.104], [-3.846, 4.442, -5.104], [-5.77, 1.11, -5.104], [0.0, 4.442, -5.104], [-1.923, 1.11, -5.104], [-9.616, 1.11, -5.104], [-11.539, -2.221, -5.104], [-5.77, -1.11, -4.318], [-1.923, 5.552, -4.318], [-3.846, 2.221, -4.318], [-11.539, 2.221, -4.318], [0.0, 2.221, -4.318], [-7.693, 2.221, -4.318], [-9.616, -1.11, -4.318], [-5.77, -1.11, -1.963], [-1.923, 5.552, -1.963], [-3.846, 2.221, -1.963], [-11.539, 2.221, -1.963], [0.0, 2.221, -1.963], [-7.693, 2.221, -1.963], [-9.616, -1.11, -1.963], [-3.846, 0.0, -1.178], [0.0, 6.662, -1.178], [-1.923, 3.331, -1.178], [-9.616, 3.331, -1.178], [-11.539, 0.0, -1.178], [-5.77, 3.331, -1.178], [-7.693, 0.0, -1.178], [-3.846, 0.0, 1.178], [0.0, 6.662, 1.178], [-1.923, 3.331, 1.178], [-9.616, 3.331, 1.178], [-11.539, 0.0, 1.178], [-5.77, 3.331, 1.178], [-7.693, 0.0, 1.178], [-1.923, 1.11, 1.963], [-11.539, -2.221, 1.963], [0.0, 4.442, 1.963], [-7.693, 4.442, 1.963], [-9.616, 1.11, 1.963], [-3.846, 4.442, 1.963], [-5.77, 1.11, 1.963], [-1.923, 1.11, 4.318], [-11.539, -2.221, 4.318], [0.0, 4.442, 4.318], [-7.693, 4.442, 4.318], [-9.616, 1.11, 4.318], [-3.846, 4.442, 4.318], [-5.77, 1.11, 4.318], [0.0, 2.221, 5.104], [-9.616, -1.11, 5.104], [-11.539, 2.221, 5.104], [-5.77, -1.11, 5.104], [-7.693, 2.221, 5.104], [-1.923, 5.552, 5.104], [-3.846, 2.221, 5.104], [-11.546, 2.225, 7.446], [-9.611, -1.112, 7.45], [-1.95, 5.553, 7.458], [-7.693, 2.216, 7.472], [-3.855, 2.195, 7.468], [-5.768, -1.109, 7.471], [-0.018, 2.237, 7.466], [-0.016, 6.664, 8.208], [-9.629, 3.333, 8.241], [-11.525, 0.006, 8.225], [-5.761, 3.33, 8.25], [-7.694, -0.01, 8.271], [-1.963, 3.342, 8.258], [-3.856, -0.019, 8.329], [-13.454, -3.316, 10.546], [-9.655, 3.327, 10.592], [-11.497, 0.026, 10.575], [-5.767, 3.338, 10.611], [-7.71, -0.023, 10.638], [-1.998, 3.373, 10.622], [-3.856, -0.033, 10.736], [-11.57, -2.18, 11.416], [-13.464, 1.09, 11.303], [-7.714, 4.382, 11.417], [-1.891, 1.146, 11.408], [-9.585, 1.138, 11.488], [-5.809, 1.13, 11.46], [-3.923, 4.41, 11.699], [-7.601, 3.826, 13.699], [-13.45, 0.542, 13.586], [-11.915, -2.035, 13.747], [-0.08, 6.223, 13.77], [-1.601, 1.398, 13.753], [-5.159, 5.405, 13.904], [-9.161, 1.31, 13.834], [-3.806, 3.114, 13.829], [-6.115, 1.398, 13.808], [-9.932, 3.482, 14.124], [-2.343, 5.423, 14.076], [-7.438, -0.533, 14.174], [-11.241, 0.303, 14.306], [-3.851, 0.678, 14.287], [-9.545, -1.048, 15.25], [-1.814, 3.392, 15.247], [-12.002, 2.391, 15.587], [-5.652, 3.367, 15.588], [-8.349, 0.894, 16.51], [-0.94, 5.933, 16.379], [-12.954, -0.202, 16.188], [-11.501, -2.204, 16.782], [-6.787, -1.166, 16.5], [-3.306, 1.734, 16.328], [-9.301, 3.152, 16.475], [-6.004, 1.584, 17.331], [-4.4, -0.486, 17.05], [-2.262, 4.055, 17.493], [-11.359, 1.086, 17.694], [-7.553, 3.571, 18.267], [-0.85, 1.897, 17.84], [-9.305, -1.124, 18.096], [-9.278, 1.651, 18.899], [-5.079, 4.111, 18.305], [-12.07, -1.129, 18.897], [-2.272, 0.02, 18.41], [-10.754, 3.605, 19.77], [-7.205, -0.08, 19.01], [-0.683, 4.931, 19.36], [-3.652, 2.193, 19.0], [-8.441, 3.87, 20.678], [-4.756, -0.011, 19.785], [-11.895, 1.33, 20.192], [-1.234, 2.468, 20.274], [-9.954, -0.492, 20.698], [-6.363, 2.164, 20.196], [-13.146, 3.657, 20.771], [-3.031, 4.597, 20.272], [-8.908, 1.612, 21.509], [-5.496, 4.468, 20.94], [-12.498, -0.747, 21.77], [-2.186, 0.131, 21.468], [-10.699, 4.214, 22.465], [-7.192, -0.364, 21.518], [-14.282, 1.395, 22.093], [-3.67, 2.154, 21.568]]}, "structure_relaxed_in_r2scan": {"lattice_angstrom": [[0.0, 6.662, 0.0], [-13.463, -3.331, 0.0], [-0.789, -1.474, 40.394]], "species": ["Ga", "Ga", "Ga", "Ga", "Pt", "Pt", "Pt", "Pt", "Pt", "Ga", "Pt", "Pt", "Ga", "Ga", "Si", "Pt", "Pt", "Si", "Si", "Si", "Pt", "Pt", "Pt", "Pt", "Si", "Si", "Pt", "Pt", "Pt", "Pt", "Si", "Si", "Si", "Si", "Si", "Si", "Si", "Si", "Si", "Si", "Si", "Si", "Si", "Si", "Si", "Si", "Si", "Si", "Si", "Si", "Si", "Si", "Si", "Si", "Si", "Si", "Si", "Si", "Si", "Si", "Si", "Si", "Si", "Si", "Si", "Si", "Si", "Si", "Si", "Si", "Si", "Si", "Si", "Si", "Si", "Si", "Si", "Si", "Si", "Si", "Si", "Si", "Si", "Si", "Si", "Si", "Si", "Si", "Si", "Si", "Si", "Si", "Si", "Si", "Si", "Si", "Si", "Si", "Si", "Si", "Si", "Si", "Si", "Si", "Si", "Si", "Si", "Si", "Si", "Si", "Si", "Si", "Si", "Si", "Si", "Si", "Si", "Si", "Si", "Si", "Si", "Si", "Si", "Si", "Si", "Si", "Si", "Si", "Si", "Si", "Si", "Si", "Si", "Si", "Si", "Si", "Si", "Si", "Si", "Si", "Si", "Si", "Pt", "Pt", "Pt", "Si", "Pt", "Pt", "Pt", "Pt", "Pt", "Si", "Pt", "Si", "Si", "Si", "Pt", "Si", "Pt", "Ga", "Ga", "Ga", "Pt", "Ga", "Pt", "Pt", "Pt", "Pt", "Ga", "Pt", "Ga", "Ga", "Ga", "Pt", "Pt", "Pt", "Pt", "Pt", "Ga", "Ga", "Ga", "Ga", "Pt", "Pt", "Pt", "Pt", "Pt", "Pt", "Pt", "Pt", "Ga", "Ga", "Ga", "Ga", "Pt", "Pt", "Pt", "Pt"], "cartesian_positions_angstrom": [[-11.564, -2.986, -17.64], [-4.775, 2.69, -17.708], [-7.878, 0.157, -17.385], [-1.247, 4.195, -17.229], [-5.796, 5.119, -17.517], [-3.042, -0.536, -17.43], [-9.507, 2.333, -16.944], [-12.56, 1.641, -16.297], [-2.653, 2.39, -16.276], [-7.576, 3.893, -16.234], [-9.807, -2.144, -15.195], [-5.689, 0.895, -16.174], [-10.729, 0.047, -15.897], [-1.124, 0.432, -15.923], [-4.356, -0.936, -15.576], [-5.249, 3.51, -15.266], [-8.347, 0.552, -14.926], [-9.795, 2.282, -14.379], [-12.837, 0.542, -14.208], [-2.551, 3.669, -14.302], [-0.818, 1.997, -13.883], [-6.277, -0.8, -13.725], [-11.561, -1.136, -13.187], [-1.09, 5.55, -13.894], [-6.052, 1.528, -13.912], [-8.654, -1.244, -13.378], [-7.738, 3.136, -13.634], [-11.891, 2.689, -13.655], [-3.727, 1.744, -13.668], [-3.671, 5.565, -13.296], [-0.02, 2.178, -11.564], [-9.568, -1.047, -11.25], [-5.754, -1.095, -11.439], [-1.863, 5.537, -11.516], [-11.489, 2.332, -11.395], [-7.682, 2.367, -11.366], [-3.808, 2.191, -11.386], [-11.567, 0.073, -10.724], [-7.622, 0.119, -10.576], [-3.806, -0.02, -10.619], [-5.713, 3.367, -10.587], [-13.45, -3.305, -10.623], [-1.881, 3.345, -10.651], [-9.592, 3.389, -10.497], [-11.549, 0.001, -8.308], [-7.675, 0.039, -8.226], [-3.827, -0.04, -8.24], [-5.749, 3.336, -8.235], [-0.013, 6.664, -8.247], [-1.899, 3.328, -8.276], [-9.616, 3.343, -8.171], [-5.74, 1.112, -7.459], [-11.555, -2.206, -7.465], [-9.628, 1.104, -7.464], [-13.453, 1.106, -7.472], [-7.672, 4.46, -7.457], [-1.925, 1.109, -7.468], [-3.821, 4.42, -7.454], [-7.693, 4.442, -5.104], [-3.846, 4.442, -5.104], [-5.77, 1.11, -5.104], [0.0, 4.442, -5.104], [-1.923, 1.11, -5.104], [-9.616, 1.11, -5.104], [-11.539, -2.221, -5.104], [-5.77, -1.11, -4.318], [-1.923, 5.552, -4.318], [-3.846, 2.221, -4.318], [-11.539, 2.221, -4.318], [0.0, 2.221, -4.318], [-7.693, 2.221, -4.318], [-9.616, -1.11, -4.318], [-5.77, -1.11, -1.963], [-1.923, 5.552, -1.963], [-3.846, 2.221, -1.963], [-11.539, 2.221, -1.963], [0.0, 2.221, -1.963], [-7.693, 2.221, -1.963], [-9.616, -1.11, -1.963], [-3.846, 0.0, -1.178], [0.0, 6.662, -1.178], [-1.923, 3.331, -1.178], [-9.616, 3.331, -1.178], [-11.539, 0.0, -1.178], [-5.77, 3.331, -1.178], [-7.693, 0.0, -1.178], [-3.846, 0.0, 1.178], [0.0, 6.662, 1.178], [-1.923, 3.331, 1.178], [-9.616, 3.331, 1.178], [-11.539, 0.0, 1.178], [-5.77, 3.331, 1.178], [-7.693, 0.0, 1.178], [-1.923, 1.11, 1.963], [-11.539, -2.221, 1.963], [0.0, 4.442, 1.963], [-7.693, 4.442, 1.963], [-9.616, 1.11, 1.963], [-3.846, 4.442, 1.963], [-5.77, 1.11, 1.963], [-1.923, 1.11, 4.318], [-11.539, -2.221, 4.318], [0.0, 4.442, 4.318], [-7.693, 4.442, 4.318], [-9.616, 1.11, 4.318], [-3.846, 4.442, 4.318], [-5.77, 1.11, 4.318], [0.0, 2.221, 5.104], [-9.616, -1.11, 5.104], [-11.539, 2.221, 5.104], [-5.77, -1.11, 5.104], [-7.693, 2.221, 5.104], [-1.923, 5.552, 5.104], [-3.846, 2.221, 5.104], [-11.525, 2.209, 7.442], [-9.596, -1.125, 7.45], [-1.937, 5.549, 7.458], [-7.689, 2.211, 7.471], [-3.846, 2.186, 7.47], [-5.759, -1.117, 7.472], [0.018, 2.226, 7.467], [0.01, 6.645, 8.195], [-9.619, 3.32, 8.243], [-11.496, -0.004, 8.234], [-5.756, 3.319, 8.243], [-7.688, -0.015, 8.258], [-1.93, 3.323, 8.215], [-3.848, -0.033, 8.327], [-13.418, -3.34, 10.54], [-9.634, 3.318, 10.6], [-11.445, 0.025, 10.589], [-5.734, 3.322, 10.613], [-7.707, -0.02, 10.627], [-1.937, 3.338, 10.564], [-3.822, -0.081, 10.738], [-11.541, -2.188, 11.393], [-13.422, 1.064, 11.284], [-7.692, 4.394, 11.365], [-1.858, 1.115, 11.339], [-9.571, 1.14, 11.526], [-5.781, 1.09, 11.39], [-3.823, 4.322, 11.617], [-7.566, 3.778, 13.631], [-13.443, 0.465, 13.576], [-11.86, -2.112, 13.75], [-0.074, 6.172, 13.596], [-1.57, 1.381, 13.682], [-5.212, 5.461, 14.339], [-9.221, 1.236, 13.924], [-3.845, 3.15, 13.781], [-6.179, 1.379, 13.701], [-9.85, 3.448, 14.116], [-2.352, 5.436, 13.923], [-7.485, -0.575, 14.069], [-11.296, 0.218, 14.418], [-3.864, 0.715, 14.143], [-9.547, -1.139, 15.332], [-1.837, 3.403, 15.127], [-12.091, 2.394, 15.543], [-5.67, 3.283, 15.564], [-8.253, 0.977, 16.462], [-1.035, 6.005, 16.178], [-13.092, -0.144, 16.292], [-11.601, -2.12, 16.696], [-7.016, -1.225, 16.552], [-3.265, 1.728, 16.195], [-9.505, 3.081, 16.568], [-5.914, 1.644, 17.391], [-4.514, -0.458, 16.706], [-2.195, 3.986, 17.405], [-11.368, 1.148, 17.656], [-7.568, 3.476, 18.281], [-0.832, 1.881, 18.115], [-9.279, -1.24, 18.233], [-9.3, 1.558, 18.958], [-5.057, 4.215, 18.153], [-12.0, -1.089, 18.88], [-2.328, -0.026, 18.195], [-10.752, 3.61, 19.77], [-7.209, -0.029, 18.923], [-0.665, 5.002, 19.286], [-3.649, 2.221, 18.809], [-8.445, 3.885, 20.676], [-4.748, -0.004, 19.524], [-11.895, 1.36, 20.191], [-1.029, 2.705, 20.546], [-9.988, -0.461, 20.864], [-6.344, 2.162, 20.306], [-13.196, 3.673, 20.647], [-3.031, 4.558, 20.079], [-8.727, 1.596, 21.542], [-5.413, 4.468, 20.785], [-12.349, -0.786, 21.849], [-2.29, 0.258, 20.973], [-10.738, 3.981, 22.462], [-7.016, -0.383, 21.394], [-14.678, 1.707, 22.167], [-3.695, 2.178, 21.379]]}}, {"contact_face": "(310)", "contact_strains_percent": [5.7, -2.8], "area_angstrom2": 102.5, "formula": "Ga33Pt61Si128", "electron_barrier_eV": 0.74, "hole_barrier_eV": 0.38, "interface_energy_J_per_m2": -0.31, "k_mesh": [4, 2, 1], "largest_force_eV_per_angstrom": 0.039, "relaxation_settled": true, "thickest_mixed_layer_angstrom": 1.6, "contact_atoms": 94, "contact_atoms_over_3.6_angstrom_from_the_semiconductors": 53, "structure_from_the_learned_potential": {"lattice_angstrom": [[7.693, 0.0, 0.0], [0.0, 13.324, 0.0], [3.06, 1.7, 39.393]], "species": ["Pt", "Pt", "Pt", "Pt", "Pt", "Ga", "Ga", "Pt", "Pt", "Pt", "Ga", "Ga", "Ga", "Ga", "Ga", "Ga", "Pt", "Pt", "Pt", "Pt", "Pt", "Si", "Pt", "Pt", "Pt", "Pt", "Si", "Si", "Pt", "Pt", "Si", "Si", "Si", "Si", "Si", "Si", "Si", "Si", "Si", "Si", "Si", "Si", "Si", "Si", "Si", "Si", "Si", "Si", "Si", "Si", "Si", "Si", "Si", "Si", "Si", "Si", "Si", "Si", "Si", "Si", "Si", "Si", "Si", "Si", "Si", "Si", "Si", "Si", "Si", "Si", "Si", "Si", "Si", "Si", "Si", "Si", "Si", "Si", "Si", "Si", "Si", "Si", "Si", "Si", "Si", "Si", "Si", "Si", "Si", "Si", "Si", "Si", "Si", "Si", "Si", "Si", "Si", "Si", "Si", "Si", "Si", "Si", "Si", "Si", "Si", "Si", "Si", "Si", "Si", "Si", "Si", "Si", "Si", "Si", "Si", "Si", "Si", "Si", "Si", "Si", "Si", "Si", "Si", "Si", "Si", "Si", "Si", "Si", "Si", "Si", "Si", "Si", "Si", "Si", "Si", "Si", "Si", "Si", "Si", "Si", "Si", "Si", "Si", "Si", "Si", "Si", "Si", "Si", "Si", "Si", "Pt", "Si", "Si", "Pt", "Si", "Pt", "Pt", "Pt", "Pt", "Si", "Pt", "Pt", "Pt", "Pt", "Pt", "Si", "Ga", "Ga", "Ga", "Pt", "Ga", "Ga", "Pt", "Pt", "Ga", "Ga", "Pt", "Pt", "Pt", "Pt", "Pt", "Pt", "Ga", "Ga", "Pt", "Pt", "Ga", "Ga", "Ga", "Ga", "Pt", "Pt", "Pt", "Pt", "Pt", "Pt", "Pt", "Pt", "Ga", "Ga", "Pt", "Pt", "Ga", "Ga", "Ga", "Ga", "Pt", "Pt", "Pt", "Pt", "Pt", "Pt", "Pt", "Pt", "Ga", "Ga", "Pt", "Pt", "Ga", "Ga", "Ga", "Ga"], "cartesian_positions_angstrom": [[4.077, 13.606, -18.402], [0.02, 13.564, -17.854], [3.046, 11.143, -17.461], [5.997, 11.0, -17.943], [5.983, 4.748, -17.558], [0.008, 2.752, -17.217], [4.213, 2.775, -17.33], [2.29, 4.829, -17.428], [4.258, 8.551, -17.044], [7.993, 8.604, -17.212], [5.631, -0.221, -16.559], [2.229, 0.224, -16.736], [6.217, 6.914, -16.39], [0.605, 11.241, -16.862], [4.148, 10.574, -15.278], [2.239, 7.188, -16.214], [7.173, 3.978, -15.014], [4.181, 4.024, -15.11], [1.733, 9.816, -14.869], [6.594, 10.398, -15.09], [1.867, 2.217, -15.098], [1.755, 4.707, -15.107], [5.708, 1.721, -15.011], [0.072, 13.179, -14.78], [3.756, 13.132, -14.659], [5.39, 7.944, -14.277], [1.858, 11.974, -13.768], [5.843, 12.242, -13.772], [3.06, 6.255, -13.842], [0.186, 6.591, -14.402], [5.597, 5.56, -13.79], [3.246, 8.598, -13.519], [-0.075, 8.831, -13.627], [3.778, 2.1, -13.737], [-0.012, 2.023, -13.707], [2.061, 5.664, -11.67], [5.769, 12.226, -11.402], [1.916, 12.15, -11.404], [5.806, 5.544, -11.429], [3.796, 8.899, -11.276], [-0.012, 8.887, -11.3], [3.835, 2.219, -11.394], [0.032, 2.207, -11.377], [1.941, 3.445, -10.725], [3.893, 6.653, -10.564], [0.087, 6.618, -10.682], [3.823, 13.313, -10.625], [0.024, 13.306, -10.601], [5.748, 10.016, -10.59], [1.89, 9.996, -10.489], [5.785, 3.326, -10.636], [1.929, 3.369, -8.323], [3.842, 13.329, -8.259], [0.005, 13.329, -8.246], [3.869, 6.655, -8.214], [0.032, 6.645, -8.298], [5.758, 10.002, -8.232], [1.91, 9.995, -8.169], [5.772, 3.328, -8.27], [1.927, 1.142, -7.486], [5.803, 7.766, -7.47], [5.77, 1.112, -7.465], [1.932, 7.756, -7.449], [3.852, 4.434, -7.46], [0.007, 4.44, -7.474], [3.841, 11.116, -7.445], [-0.016, 11.115, -7.443], [5.77, 7.773, -5.104], [1.923, 7.773, -5.104], [0.0, 11.104, -5.104], [5.77, 1.11, -5.104], [3.846, 11.104, -5.104], [1.923, 1.11, -5.104], [0.0, 4.442, -5.104], [3.846, 4.442, -5.104], [0.0, 8.883, -4.318], [3.846, 8.883, -4.318], [1.923, 12.214, -4.318], [0.0, 2.221, -4.318], [5.77, 12.214, -4.318], [3.846, 2.221, -4.318], [1.923, 5.552, -4.318], [5.77, 5.552, -4.318], [0.0, 8.883, -1.963], [3.846, 8.883, -1.963], [1.923, 12.214, -1.963], [0.0, 2.221, -1.963], [5.77, 12.214, -1.963], [3.846, 2.221, -1.963], [1.923, 5.552, -1.963], [5.77, 5.552, -1.963], [1.923, 9.993, -1.178], [5.77, 9.993, -1.178], [3.846, 13.324, -1.178], [1.923, 3.331, -1.178], [0.0, 0.0, -1.178], [5.77, 3.331, -1.178], [3.846, 6.662, -1.178], [0.0, 6.662, -1.178], [1.923, 9.993, 1.178], [5.77, 9.993, 1.178], [3.846, 13.324, 1.178], [1.923, 3.331, 1.178], [7.693, 13.324, 1.178], [5.77, 3.331, 1.178], [3.846, 6.662, 1.178], [7.693, 6.662, 1.178], [3.846, 11.104, 1.963], [0.0, 11.104, 1.963], [5.77, 1.11, 1.963], [3.846, 4.442, 1.963], [1.923, 1.11, 1.963], [0.0, 4.442, 1.963], [5.77, 7.773, 1.963], [1.923, 7.773, 1.963], [3.846, 11.104, 4.318], [7.693, 11.104, 4.318], [5.77, 1.11, 4.318], [3.846, 4.442, 4.318], [1.923, 1.11, 4.318], [7.693, 4.442, 4.318], [5.77, 7.773, 4.318], [1.923, 7.773, 4.318], [5.77, 12.214, 5.104], [1.923, 12.214, 5.104], [0.0, 2.221, 5.104], [5.77, 5.552, 5.104], [3.846, 2.221, 5.104], [1.923, 5.552, 5.104], [0.0, 8.883, 5.104], [3.846, 8.883, 5.104], [1.885, 5.592, 7.471], [1.937, 12.187, 7.441], [-0.012, 2.2, 7.409], [5.732, 5.431, 7.475], [3.86, 8.889, 7.455], [3.836, 2.229, 7.492], [7.671, 8.872, 7.48], [5.879, 12.318, 7.506], [3.856, 6.649, 8.223], [3.849, 13.296, 8.212], [1.865, 3.365, 8.187], [7.589, 6.636, 8.253], [5.773, 10.082, 8.185], [1.922, 9.976, 8.264], [0.169, 0.076, 8.406], [5.799, 3.221, 8.4], [3.71, 6.692, 10.56], [3.395, 13.231, 10.526], [1.276, 3.183, 10.452], [0.953, 0.72, 10.613], [7.338, 6.581, 10.598], [5.603, 10.186, 10.502], [6.38, 2.683, 10.655], [2.086, 9.858, 10.628], [1.639, 7.604, 11.268], [3.347, 2.183, 11.212], [4.054, 8.867, 11.608], [6.85, 8.65, 11.831], [6.512, 0.47, 11.494], [2.126, 11.762, 11.974], [5.027, 12.039, 11.842], [2.86, 4.91, 11.849], [5.459, 6.07, 12.021], [0.19, 4.725, 11.907], [4.958, 3.744, 12.154], [7.481, 11.087, 12.223], [3.715, 10.633, 13.732], [1.696, 1.748, 13.038], [5.366, 1.59, 13.259], [5.31, 8.086, 13.742], [1.186, 8.669, 13.448], [7.711, 13.304, 13.651], [3.187, 13.241, 14.136], [3.224, 5.842, 14.17], [7.333, 5.759, 14.222], [1.493, 3.838, 14.363], [5.276, 4.179, 14.493], [1.394, 10.945, 14.69], [6.147, 10.689, 14.329], [3.163, 8.335, 14.834], [7.233, 8.216, 15.2], [3.542, 2.305, 15.121], [7.143, 2.35, 14.972], [1.446, 6.422, 15.974], [5.155, 6.509, 16.035], [1.389, -0.074, 15.904], [5.51, -0.315, 15.151], [3.289, 11.086, 16.684], [7.167, 10.906, 16.585], [3.28, 4.461, 16.656], [7.201, 4.548, 16.704], [1.503, 9.291, 16.953], [5.092, 9.366, 16.766], [1.417, 2.37, 16.725], [5.276, 2.59, 17.1], [3.646, 0.297, 16.975], [6.994, 0.428, 17.092], [3.316, 7.561, 17.475], [7.187, 7.421, 17.574], [1.224, 11.804, 18.221], [5.38, 11.776, 18.283], [1.437, 5.223, 18.209], [5.202, 5.046, 18.232], [3.361, 2.919, 18.818], [7.316, 2.724, 18.58], [3.436, 9.882, 19.221], [7.118, 9.65, 18.984], [1.62, 1.119, 19.184], [4.915, 1.003, 19.519], [1.456, 7.736, 19.288], [5.208, 7.652, 19.192], [3.326, 5.702, 19.807], [7.115, 5.709, 19.694], [3.246, 12.513, 19.612], [7.165, 13.019, 19.632], [1.36, 3.784, 20.3], [5.128, 3.839, 20.738], [1.318, 10.364, 20.469], [5.446, 10.694, 20.65], [3.432, 7.962, 21.09], [7.165, 8.026, 21.093]]}, "structure_relaxed_in_r2scan": {"lattice_angstrom": [[7.693, 0.0, 0.0], [0.0, 13.324, 0.0], [3.061, 1.807, 39.37]], "species": ["Pt", "Pt", "Pt", "Pt", "Pt", "Ga", "Ga", "Pt", "Pt", "Pt", "Ga", "Ga", "Ga", "Ga", "Ga", "Ga", "Pt", "Pt", "Pt", "Pt", "Pt", "Si", "Pt", "Pt", "Pt", "Pt", "Si", "Si", "Pt", "Pt", "Si", "Si", "Si", "Si", "Si", "Si", "Si", "Si", "Si", "Si", "Si", "Si", "Si", "Si", "Si", "Si", "Si", "Si", "Si", "Si", "Si", "Si", "Si", "Si", "Si", "Si", "Si", "Si", "Si", "Si", "Si", "Si", "Si", "Si", "Si", "Si", "Si", "Si", "Si", "Si", "Si", "Si", "Si", "Si", "Si", "Si", "Si", "Si", "Si", "Si", "Si", "Si", "Si", "Si", "Si", "Si", "Si", "Si", "Si", "Si", "Si", "Si", "Si", "Si", "Si", "Si", "Si", "Si", "Si", "Si", "Si", "Si", "Si", "Si", "Si", "Si", "Si", "Si", "Si", "Si", "Si", "Si", "Si", "Si", "Si", "Si", "Si", "Si", "Si", "Si", "Si", "Si", "Si", "Si", "Si", "Si", "Si", "Si", "Si", "Si", "Si", "Si", "Si", "Si", "Si", "Si", "Si", "Si", "Si", "Si", "Si", "Si", "Si", "Si", "Si", "Si", "Si", "Si", "Si", "Si", "Pt", "Si", "Si", "Pt", "Si", "Pt", "Pt", "Pt", "Pt", "Si", "Pt", "Pt", "Pt", "Pt", "Pt", "Si", "Ga", "Ga", "Ga", "Pt", "Ga", "Ga", "Pt", "Pt", "Ga", "Ga", "Pt", "Pt", "Pt", "Pt", "Pt", "Pt", "Ga", "Ga", "Pt", "Pt", "Ga", "Ga", "Ga", "Ga", "Pt", "Pt", "Pt", "Pt", "Pt", "Pt", "Pt", "Pt", "Ga", "Ga", "Pt", "Pt", "Ga", "Ga", "Ga", "Ga", "Pt", "Pt", "Pt", "Pt", "Pt", "Pt", "Pt", "Pt", "Ga", "Ga", "Pt", "Pt", "Ga", "Ga", "Ga", "Ga"], "cartesian_positions_angstrom": [[4.017, 13.555, -18.377], [0.023, 13.522, -17.837], [3.036, 11.084, -17.419], [6.006, 10.905, -17.939], [6.008, 4.719, -17.601], [-0.022, 2.725, -17.207], [4.215, 2.729, -17.298], [2.282, 4.818, -17.441], [4.245, 8.483, -17.075], [8.027, 8.57, -17.185], [5.634, -0.306, -16.576], [2.194, 0.193, -16.689], [6.207, 6.838, -16.358], [0.598, 11.22, -16.848], [4.2, 10.445, -15.304], [2.214, 7.122, -16.265], [7.169, 3.966, -15.018], [4.186, 4.006, -15.088], [1.739, 9.829, -14.845], [6.629, 10.45, -15.047], [1.873, 2.222, -15.041], [1.769, 4.691, -15.116], [5.716, 1.702, -15.098], [0.109, 13.167, -14.788], [3.741, 13.084, -14.647], [5.407, 7.966, -14.286], [1.867, 11.962, -13.738], [5.835, 12.282, -13.755], [3.077, 6.267, -13.851], [0.209, 6.583, -14.4], [5.608, 5.577, -13.766], [3.256, 8.6, -13.5], [-0.066, 8.81, -13.619], [3.831, 2.043, -13.752], [-0.053, 2.009, -13.708], [2.047, 5.701, -11.67], [5.773, 12.257, -11.393], [1.901, 12.152, -11.377], [5.797, 5.556, -11.409], [3.801, 8.932, -11.251], [-0.016, 8.909, -11.293], [3.845, 2.213, -11.41], [0.018, 2.225, -11.385], [1.945, 3.456, -10.77], [3.889, 6.679, -10.566], [0.076, 6.641, -10.689], [3.818, 13.316, -10.623], [0.017, 13.331, -10.592], [5.753, 10.048, -10.59], [1.882, 10.005, -10.464], [5.773, 3.336, -10.628], [1.929, 3.37, -8.347], [3.835, 13.328, -8.258], [0.004, 13.332, -8.238], [3.858, 6.664, -8.217], [0.023, 6.644, -8.3], [5.754, 10.006, -8.234], [1.9, 9.996, -8.149], [5.77, 3.329, -8.263], [1.924, 1.148, -7.488], [5.797, 7.771, -7.474], [5.764, 1.113, -7.468], [1.92, 7.756, -7.45], [3.845, 4.439, -7.469], [0.009, 4.439, -7.48], [3.837, 11.116, -7.444], [-0.024, 11.12, -7.437], [5.77, 7.773, -5.104], [1.923, 7.773, -5.104], [0.0, 11.104, -5.104], [5.77, 1.11, -5.104], [3.846, 11.104, -5.104], [1.923, 1.11, -5.104], [0.0, 4.442, -5.104], [3.846, 4.442, -5.104], [0.0, 8.883, -4.318], [3.846, 8.883, -4.318], [1.923, 12.214, -4.318], [0.0, 2.221, -4.318], [5.77, 12.214, -4.318], [3.846, 2.221, -4.318], [1.923, 5.552, -4.318], [5.77, 5.552, -4.318], [0.0, 8.883, -1.963], [3.846, 8.883, -1.963], [1.923, 12.214, -1.963], [0.0, 2.221, -1.963], [5.77, 12.214, -1.963], [3.846, 2.221, -1.963], [1.923, 5.552, -1.963], [5.77, 5.552, -1.963], [1.923, 9.993, -1.178], [5.77, 9.993, -1.178], [3.846, 13.324, -1.178], [1.923, 3.331, -1.178], [0.0, 0.0, -1.178], [5.77, 3.331, -1.178], [3.846, 6.662, -1.178], [0.0, 6.662, -1.178], [1.923, 9.993, 1.178], [5.77, 9.993, 1.178], [3.846, 13.324, 1.178], [1.923, 3.331, 1.178], [7.693, 13.324, 1.178], [5.77, 3.331, 1.178], [3.846, 6.662, 1.178], [7.693, 6.662, 1.178], [3.846, 11.104, 1.963], [0.0, 11.104, 1.963], [5.77, 1.11, 1.963], [3.846, 4.442, 1.963], [1.923, 1.11, 1.963], [0.0, 4.442, 1.963], [5.77, 7.773, 1.963], [1.923, 7.773, 1.963], [3.846, 11.104, 4.318], [7.693, 11.104, 4.318], [5.77, 1.11, 4.318], [3.846, 4.442, 4.318], [1.923, 1.11, 4.318], [7.693, 4.442, 4.318], [5.77, 7.773, 4.318], [1.923, 7.773, 4.318], [5.77, 12.214, 5.104], [1.923, 12.214, 5.104], [0.0, 2.221, 5.104], [5.77, 5.552, 5.104], [3.846, 2.221, 5.104], [1.923, 5.552, 5.104], [0.0, 8.883, 5.104], [3.846, 8.883, 5.104], [1.889, 5.608, 7.466], [1.919, 12.202, 7.449], [-0.018, 2.23, 7.402], [5.747, 5.443, 7.473], [3.845, 8.892, 7.459], [3.833, 2.237, 7.506], [7.673, 8.866, 7.482], [5.863, 12.332, 7.504], [3.87, 6.654, 8.216], [3.836, 13.306, 8.211], [1.863, 3.385, 8.162], [7.601, 6.636, 8.263], [5.77, 10.082, 8.136], [1.907, 9.987, 8.253], [0.141, 0.105, 8.394], [5.794, 3.241, 8.383], [3.752, 6.691, 10.556], [3.396, 13.22, 10.523], [1.274, 3.136, 10.413], [0.918, 0.735, 10.591], [7.421, 6.504, 10.624], [5.644, 10.142, 10.45], [6.293, 2.632, 10.648], [2.08, 9.913, 10.62], [1.674, 7.654, 11.165], [3.288, 2.123, 11.305], [4.066, 8.896, 11.592], [6.857, 8.636, 11.781], [6.486, 0.412, 11.508], [2.109, 11.8, 11.97], [5.022, 11.961, 11.793], [2.858, 4.936, 11.865], [5.506, 6.008, 11.977], [0.228, 4.622, 11.924], [4.913, 3.736, 12.16], [7.496, 11.04, 12.3], [3.668, 10.598, 13.704], [1.596, 1.773, 13.1], [5.41, 1.641, 13.269], [5.312, 8.012, 13.67], [1.264, 8.522, 13.414], [7.658, 13.288, 13.676], [3.205, 13.254, 14.066], [3.257, 5.809, 14.218], [7.344, 5.74, 14.236], [1.5, 3.846, 14.435], [5.296, 4.188, 14.507], [1.347, 10.869, 14.646], [6.082, 10.691, 14.35], [3.224, 8.311, 14.836], [7.244, 8.205, 15.103], [3.581, 2.289, 15.137], [7.122, 2.34, 15.056], [1.473, 6.419, 15.981], [5.168, 6.49, 16.048], [1.442, -0.141, 15.836], [5.478, -0.308, 15.175], [3.301, 11.052, 16.686], [7.18, 10.911, 16.575], [3.303, 4.419, 16.716], [7.204, 4.546, 16.747], [1.515, 9.284, 16.921], [5.129, 9.359, 16.776], [1.445, 2.317, 16.7], [5.315, 2.532, 17.132], [3.644, 0.254, 16.947], [7.066, 0.356, 17.044], [3.331, 7.538, 17.483], [7.18, 7.413, 17.518], [1.254, 11.815, 18.212], [5.393, 11.78, 18.268], [1.428, 5.226, 18.208], [5.234, 5.033, 18.248], [3.423, 2.98, 18.914], [7.367, 2.69, 18.573], [3.421, 9.902, 19.215], [7.144, 9.665, 18.961], [1.697, 1.147, 19.175], [4.87, 0.973, 19.515], [1.449, 7.764, 19.235], [5.227, 7.7, 19.167], [3.33, 5.747, 19.746], [7.118, 5.764, 19.694], [3.243, 12.482, 19.63], [7.181, 13.112, 19.626], [1.335, 3.814, 20.306], [5.11, 3.95, 20.82], [1.324, 10.406, 20.454], [5.472, 10.756, 20.605], [3.421, 8.013, 21.074], [7.179, 8.07, 21.061]]}}], "notes_on_the_results": {"notes": ["at hole barriers under 0.25 eV the Fermi level is inside r²SCAN's own valence band, whose holes may hold the barrier up", "in all of its cells the two crystals have mixed, so the interface isn't abrupt: the barrier there is that of the mixed layer found, and not of the contact's own crystal and face, and the interface energy includes the heat of that reaction, as far as this thin cell and short search let it go", "the search could add or remove atoms at the chemical potentials given, as if from a reservoir, and the interface energy includes what that gained; had the two crystals been their only source, with pure elements left over, the same cells would give −0.03 J/m², or less if those elements reacted in turn"]}, "run_times": ["structure search with the learned potential PET-MAD, 8 runs (167 to 224 atoms): 636 to 1,403 s each on 16 vCPUs (AMD EPYC, Intel Xeon).", "r²SCAN relaxation in our DFT code, 4 runs (170 to 224 atoms): 192 to 936 s each on 16 vCPUs (AMD EPYC, Intel Xeon).", "r²SCAN single point in our DFT code (224 atoms): 340 s on 60 vCPUs (AMD EPYC).", "r²SCAN single point in our DFT code, 2 runs (170 to 198 atoms): 183 to 330 s each on 16 vCPUs (AMD EPYC, Intel Xeon).", "r²SCAN single point in our DFT code (222 atoms): 110 s on 60 vCPUs (AMD EPYC)."]}